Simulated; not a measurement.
{"formula": "CsSbSe2", "space_group": "P2_1/c", "property": "relaxed structure and ground state", "method": {"name": "vdW-DF3-opt2", "program": "VASP 6.6.1", "in_general": "The crystal is relaxed with density functional theory in VASP, a plane-wave PAW code, using vdW-DF3-opt2, a nonlocal van der Waals functional, with spin. DFT starts from a learned potential's guess (PET-MAD or PET-OMat) where that lies near the starting structure, and from the starting structure too where the guess goes far. A few collinear magnetic orders are tried wherever a moment survives, and the relaxation keeps the starting symmetry unless such an order lowers it. All this is at 0 K, for perfectly ordered crystals, without zero-point energy, spin–orbit coupling or a Hubbard U. VASP gives the energies, forces and stresses, and our own optimiser moves the atoms and the cell, with the stress corrected for the finite cutoff."}, "structure": {"cell": {"a": 7.542, "b": 10.132, "c": 7.492, "beta": 102.56}, "sites": [["Cs", "4e", 0.1632, 0.5591, 0.2865], ["Sb", "4e", 0.4108, 0.1691, 0.3663], ["Se", "4e", 0.1683, 0.249, 0.5421], ["Se", "4e", 0.3238, 0.5753, 0.7938]], "relaxed_in": "vdW-DF3-opt2", "starting_structure": "a measured one from the Crystallography Open Database", "before_relaxation": {"space_group": "P2_1/c", "cell": {"a": 15.47, "b": 10.161, "c": 7.422, "beta": 102.07}, "sites": [["Cs", "4e", 0.1638, 0.061, 0.2057], ["Cs", "4e", 0.3268, 0.5705, 0.2808], ["Sb", "4e", 0.0443, 0.6689, 0.1373], ["Sb", "4e", 0.4498, 0.1643, 0.3532], ["Se", "4e", 0.0854, 0.0627, 0.7108], ["Se", "4e", 0.1523, 0.7426, 0.9416], ["Se", "4e", 0.3315, 0.2482, 0.0303], ["Se", "4e", 0.4061, 0.5771, 0.8084]]}}, "values": {"volume_Å3_per_atom": 34.93, "density_g_per_cm3": 4.9, "formation_energy_eV_per_atom": -0.724, "band_gap_eV": 1.13, "least_direct_gap_eV": 1.39, "magnetic_order": "none"}, "measured": ["Measured at an unlisted temperature: a = 15.470 Å, b = 10.161 Å, c = 7.422 Å and β = 77.93° (Doklady Akademii Nauk SSSR 252, 872, 1980; COD 1540205). The relaxed volume is 2.0% smaller. The relaxed crystal is more symmetric than the measured one: its cell's shape differs by strains of up to 2.0%, and its atoms are displaced by up to 0.23 Å. The measured crystal has twice as many atoms in its primitive cell."], "notes_on_the_results": {"notes": ["Relaxed CsSbSe₂: space group P2_1/c, 16 atoms in the primitive cell, 34.93 Å³ per atom, 4.90 g/cm³", "The crystal began in space group P2_1/c with 32 atoms in the primitive cell, and ended within 0.03 Å of this higher symmetry.", "Neighbours: Cs has 9 Se at 3.62 to 4.27 Å and 1 Sb at 3.80 Å. Sb has 4 Se at 2.59 to 3.03 Å [SbSe₄, with angles of 87 to 178°; 1 more Se at 3.63 Å]. Se1 has 2 Sb at 2.60 and 2.83 Å (98° apart) and 4 Cs (2 at 3.62, 1 at 3.65 and 1 at 3.68 Å). Se2 has 2 Sb at 2.59 and 3.03 Å (92° apart) and 5 Cs at 3.73 to 4.27 Å.", "DFT ends in this structure both from the starting structure and from a learned potential's guess.", "Formation energy: −0.724 eV per atom, from bcc Cs (space group Im-3m), rhombohedral Sb (space group R-3m) and trigonal Se (space group P3_121).", "Magnetism: no moments survive from a start with parallel spins.", "Band gap (vdW-DF3-opt2): 1.13 eV, indirect, from a point near k = (0, 0, 0.39) to the zone-boundary point k = (0.5, 0, 0). The least direct gap is 1.39 eV, at the zone-boundary point k = (0.5, 0, 0). Here k is in the reciprocal axes of the conventional cell."]}, "run_times": {"this_calculation": ["The learned potential PET-MAD, first guess at the structure, which DFT may not use (32 atoms): 12 s on 4 vCPUs (AMD EPYC).", "VASP, vdW-DF3-opt2 single point, 4 runs: from 2.5 min (16 atoms, 45 k-points) to 4.4 min (32 atoms, 4 k-points, spin-polarised, light settings) on 32 vCPUs, summing to 12 min.", "The learned potential PET-OMat, finite-difference Hessian to precondition DFT's relaxation, 5 runs: from 10 s (16 atoms) to 17 s (32 atoms) on 4 vCPUs (AMD EPYC), summing to 65 s.", "VASP, vdW-DF3-opt2 relaxation, 5 runs: from 2.0 min (16 atoms, 8 k-points, 3 steps) to 19 min (32 atoms, 4 k-points, 6 steps) on 32 vCPUs, summing to 61 min.", "VASP, vdW-DF3-opt2 single point with band energies (16 atoms, 16 k-points, bands at 99 k-points): 6.9 min on 32 vCPUs (AMD EPYC).", "Together these used 43 vCPU-hours."]}}